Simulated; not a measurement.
{"formula": "GaZrSbO6", "space_group": "P4_2nm", "property": "large polarons", "method": {"name": "r²SCAN, by Fröhlich's model and Feynman's solution of it, from the band masses, the Born charges and the vibrations at Γ", "program": "dft", "known_error": "In our tests on six simple semiconductors and halides, the electrons' coupling lay within 20% of the value that follows from measurements in five (listed by Devreese, arXiv:cond-mat/0004497) and was half of it in CuCl (whose measured phonon we took from memory), and holes, edges of d or f bands and compounds of Pb, Bi or Po weren't tested."}, "notes": ["Spin–orbit coupling is left out. Where an edge is made of the levels of Sb, other than s levels, it can change that carrier's mass severalfold, and the other values change with the mass.", "Masses are in electron masses, at the polar phonons' energy from each band edge, and α is the Fröhlich coupling. The model leaves out short-range forces, which can trap a carrier whatever its α.", "The remaining notes are on the crystal's structure and ground state.", "The gap in r²SCAN is typically 20 to 30% too narrow, by our tests."], "caution": "Some of these results are doubtful; see the notes after them.", "values": {"electron_frohlich_coupling": 1.61, "electron_polaron_binding_meV": 124, "electron_polaron_mass_m_e": 0.69, "hole_frohlich_coupling": 3.23, "hole_polaron_binding_meV": 256, "hole_polaron_mass_m_e": 3.7, "mean_longitudinal_polar_phonon_meV": 76}, "structure": {"cell": {"a": 4.706, "c": 9.338}, "sites": [["Ga", "2a", 0, 0, 0], ["Zr", "2a", 0, 0, 0.3316], ["Sb", "2a", 0, 0, 0.6668], ["O", "4c", 0.1866, 0.1866, 0.8327], ["O", "4c", 0.1992, 0.1992, 0.5075], ["O", "4c", 0.2007, 0.2007, 0.161]], "relaxed_in": "r²SCAN", "starting_structure": "a calculated one from the Alexandria database"}, "ground_state": {"method": "r²SCAN", "program": "dft", "energy_above_hull_meV_per_atom": 49, "magnetic_order": "none"}, "notes_on_the_results": {"notes": ["ε∞ is 4.26 and ε₀ is 17.6, and 1/ε∞ − 1/ε₀, as a mean over directions, is 0.178. The longitudinal polar modes that screen most lie between 44 and 95 meV.", "Electrons, at Γ: the conductivity mass is 0.51, and α uses ⟨√m⟩² = 0.43. Summed over the polar modes, α is 1.61, and with a mean phonon of 76 meV the length √(ħ/2mω) is 10.8 Å. The polaron is bound by 124 meV, and its mass is 0.69.", "Holes, at Γ: the conductivity mass is 1.8, and α uses ⟨√m⟩² = 1.8. Summed over the polar modes, α is 3.23, and with a mean phonon of 76 meV the length √(ħ/2mω) is 5.3 Å. The polaron is bound by 256 meV, and its mass is 3.7. So heavy a carrier, with so short a length, may really be a small polaron, which this model doesn't describe.", "Each band within 0.12 eV of an edge is calculated out to 0.4 Å⁻¹ from it, and interpolated smoothly between the calculated directions. The conductivity mass is from the carriers' mean squared speed in those bands, by Boltzmann's weights. Their kT is set to two fifths of the phonons' energy, so that a parabolic band's current would be carried at that energy.", "For the coupling and the range of masses, a band is taken as a parabola in each direction, which understates α and the polaron's mass where it flattens further out. Where it doesn't reach the phonons' energy, the parabola is fitted where it comes nearest to that, and is rough. In the coupling, a split-off band counts by its Boltzmann factor at 300 K, or is left out if it's over 0.04 eV away and flat in some direction. A polaron's mass is the conductivity mass times the factor that Feynman's whole solution gives for the ellipsoid that best fits its band."]}, "run_times": {"this_property": ["r²SCAN DFPT Γ-point phonons, permittivity and Born charges with their ground state (18 atoms, 75 k-points, further k-points of its own for the field's response): 34 s on 16 vCPUs (AMD EPYC).", "r²SCAN single point with band energies, 2 runs (18 atoms, 75 k-points): 13 s (bands at 7 k-points) and 17 s (bands at 49 k-points) on 4 vCPUs.", "Together these used 11 vCPU-minutes."]}}